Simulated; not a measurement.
{"formula": "BaMoO4", "space_group": "I4_1/a", "property": "the optical frequencies, with the atoms that move in each", "method": {"name": "lattice dynamics at Γ, starting from the crystal as relaxed in LDA", "program": "our DFT code", "run_in": "LDA", "as_run": ["Our DFT code calculated the vibrations at Γ by perturbation theory in LDA, for the relaxed crystal."], "in_general": "The harmonic frequencies at the zone centre of the primitive cell are calculated in the ground state's own method and magnetic order, for a metal or an insulator. They leave out the longitudinal shift, anharmonicity and the rest of the zone, so they can't show that a crystal is stable. Against 15 or more crystals' measurements, r²SCAN's and HSE06's highest frequency was typically 2 or 3% off, more if soft. Our DFT code gives the force constants, or VASP the forces on displaced atoms, from which our own scripts take them. The scripts impose the crystal's symmetry and the acoustic sum rule, and find the modes."}, "notes": ["Our DFT code calculated the vibrations at Γ by perturbation theory in LDA, for the relaxed crystal."], "values": {"lowest_optical_vibration_at_Γ_in_cm⁻¹": 71, "highest_vibration_at_Γ_without_the_longitudinal_shift_in_cm⁻¹": 905}, "structure": {"origin_choice": 2, "cell": {"a": 5.515, "c": 12.362}, "sites": [["Ba", "4a", 0, 0.25, 0.125], ["Mo", "4b", 0, 0.25, 0.625], ["O", "16f", 0.1303, 0.0187, 0.7048]], "relaxed_in": "LDA", "starting_structure": "a measured one from the Crystallography Open Database"}, "notes_on_the_results": {"notes": ["Optical vibrations at Γ in cm⁻¹, each with the element that has the largest share of its kinetic energy: 71 (57% Mo), 84 (×2, 66% Ba), 103 (×2, 75% O), 120 (×2, 41% Mo), 138 (53% Ba), 144 (79% Ba), 154 (×2, 42% O), 159 (100% O), 198 (100% O), 209 (×2, 82% O), 266 (86% O), 312 (×2, 84% O), 321 (100% O), 324 (100% O), 343 (93% O), 356 (×2, 90% O), 372 (96% O), 380 (100% O), 807 (81% O), 807 (×2, 78% O), 820 (×2, 78% O), 843 (78% O), 904 (100% O), 905 (100% O). In a polar crystal these are the transverse frequencies.", "Each element's frequency in cm⁻¹, if one of its atoms moved in every primitive cell, all in step, with the other atoms held, as a root mean square over sites and directions: Ba 110, Mo 404 and O 501. The root mean square of all the frequencies at Γ, with the three acoustic ones as zero, is 444 cm⁻¹."]}, "run_times": {"this_calculation": ["Our DFT code, LDA DFPT Γ-point phonons with their ground state (12 atoms, 4×4×4 k-mesh): 44 s on 16 vCPUs (Intel Xeon)."]}}